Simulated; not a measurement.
{"formula": "CuSc7S5", "space_group": "Cmcm", "property": "Bader charges", "method": {"name": "r²SCAN, with Bader's analysis of the density", "program": "our DFT code", "known_error": "In our tests on over 100 crystals, our DFT code's and VASP's mean charges of an element differed by 0.01 e in the median, and by about 0.3 e at most, in perchlorates, where our DFT code's match a calculation with all the electrons."}, "notes": ["Sites are numbered by element in the order of the structure's list, and are given only where an element's atoms differ by 0.05 e or more.", "A Bader charge is not an oxidation state: in a salt it's usually smaller, and in an alloy it also counts how the atoms share the space.", "Our own script averages the atoms' charges, and gives any maximum of the density on a bond between two like atoms of a non-metal or metalloid to those atoms.", "Electrons between the atoms, as in an electride, count as an atom's unless the density has a maximum there."], "structure": {"cell": {"a": 3.646, "b": 12.012, "c": 21.9}, "sites": [["Cu", "4c", 0, 0.201, 0.25], ["Sc", "4c", 0, 0.5354, 0.25], ["Sc", "8f", 0, 0.0889, 0.112], ["Sc", "8f", 0, 0.1881, 0.6781], ["Sc", "8f", 0, 0.3625, 0.0374], ["S", "4a", 0, 0, 0], ["S", "8f", 0, 0.2763, 0.5717], ["S", "8f", 0, 0.4504, 0.1429]], "relaxed_in": "r²SCAN", "starting_structure": "a calculated one from the Alexandria database"}, "values": {"mean_charges_e": {"Cu": -2.29, "Sc": 1.5, "S": -1.65}, "charges_of_unlike_sites_e": {"Sc1": 1.4, "Sc2": 1.57, "Sc3": 1.35, "Sc4": 1.64, "S1": -1.56, "S2": -1.63, "S3": -1.71}, "mean_basin_volumes_Å3": {"Cu": 32.0, "Sc": 12.2, "S": 24.5}}, "ground_state": {"method": "r²SCAN", "program": "our DFT code", "energy_above_hull_meV_per_atom": 5, "magnetic_order": "none"}, "run_times": {"this_property": ["Our DFT code, r²SCAN single point with Bader charges (26 atoms, 216 k-points): 51 s on 16 vCPUs (Intel Xeon)."]}}